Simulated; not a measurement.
{"material": "amorphous Ge₂₀Sb₁₁Te₆₉", "family": "selector and phase-change alloys", "design": {"base": "Te", "second": "Ge", "second_percent": 20, "third": "Sb", "third_percent": 11, "fourth": null, "fourth_percent": 0}, "nominal_atomic_percent": {"Ge": 20.0, "Sb": 11.0, "Te": 69.0}, "method": "A learned potential (a NEP) cooled 6 melts of about 100 atoms (starting temperature 1200 K) at 0.7 K/ps, under 0.3 GPa, and another, PET-MAD, annealed them. r²SCAN+rVV10 then relaxed each glass's atoms and volume at 0 K. The melts were cooled under a load, which was chosen to bring six trial glasses near their measured densities. So fast a quench leaves more disorder than a real glass has, and the composition may really crystallise or unmix. The cells were relaxed in r²SCAN+rVV10 at one k-point, without spin, first by VASP and then more tightly by our DFT code, which moved a cell's atoms by up to 0.35 Å. The density, the neighbours, the spectrum and HSE06's levels are our DFT code's, of the cells as it left them. The moduli, the formation energy and any dielectric constant are VASP's, of the cells as VASP had left them. A cell counts as relaxed if no force is over 0.15 eV/Å. A learned potential proposes how the ions follow a strain or a field, and directions in which it slides are pinned. That can leave one cell's modulus a fifth too high. The moduli are Voigt's averages, an upper bound. Neighbours are counted within 0.4 Å of the sum of their covalent radii but not across four-membered rings, and their means are over the atoms. The mean bond length averages each kind of bond's median. The formation energy is from the elements' crystals and molecules, whose runs had their own cutoff and k-meshes, with no correction. The electrons' responses are plain r²SCAN's. The spectrum is our DFT code's, of independent electrons on a 2×2×2 mesh, with the empty bands raised by HSE06's shift. Tauc's line is fitted where α is 100,000 to 400,000 per cm. The index is at 1550 nm, from that spectrum alone. The index leaves out the defects' absorption, below the Tauc gap or under 0.25 eV in r²SCAN. A nearly gapless cell's index can be a fifth from the others'. The gap between a cell's HSE06 levels is left out where its gap at Γ in r²SCAN+rVV10 is under 0.25 eV, as such a cell may have a lower state with spin. In plain r²SCAN the mean gap of the cells whose HSE06 gaps are given is 0.57 eV at Γ, but 0.38 eV on the spectrum's mesh, so a gap at Γ can overstate a cell's band gap.", "check_against_measurements": {"summary": "Against measurements on chalcogenide films and glasses, this method's mean error, and its root-mean-square error in a change, were: density 3% low and 4% (32 cases, and 1 with no value); Young's modulus 14% low and 20% (32 cases); index 7% high and 11% (18 cases); dielectric constant κ 4% high and 24% (8 cases, and 2 with no value); Tauc gap 22% low and 29% (27 cases). Over amorphous materials of all sorts, they were 1% high and 2% for 50 bond lengths, and 1% high and 13% for 53 coordination numbers. Between like materials the Tauc gap did no better than predicting no change. There were too few cases to judge dielectric constant κ. No formation energy or thermal conductivity was compared. The check didn't have our DFT code's relaxation, spectra and levels, so the errors with those are untested.", "properties": {"density": {"bar": "met", "least_change_taken_as_resolved": "10%"}, "Young's modulus": {"bar": "missed, with an error in a change of 20%, against a bar of 13% and 44% for predicting no change", "least_change_taken_as_resolved": "22%"}, "refractive index": {"bar": "missed, with an error in a change of 11%, against a bar of 3.5% and 22% for predicting no change", "least_change_taken_as_resolved": "13%"}, "mean bond length": {"bar": "missed, with an error in a change of 2.7% among films, against a bar of 2% and 22% for predicting no change", "least_change_taken_as_resolved": "4%"}, "mean coordination number": {"bar": "missed, with an error in a change of 13% (15% among films), against a bar of 10% and 69% for predicting no change", "least_change_taken_as_resolved": "17%"}}, "failed": {"Tauc gap, between like materials": "an error in a change of 29%, against a bar of 9% and 24% for predicting no change"}}, "density_g_per_cm3": {"mean": 5.605, "standard_error": 0.034, "cells": 6}, "youngs_modulus_gpa": null, "refractive_index": {"mean": 4.628, "standard_error": 0.077, "cells": 6}, "tauc_gap_ev": {"mean": 0.598, "standard_error": 0.037, "cells": 6}, "mean_coordination": {"mean": 2.62, "standard_error": 0.031, "cells": 6}, "mean_bond_length_angstrom": {"mean": 2.752, "standard_error": 0.005, "cells": 6}, "formation_energy_ev_per_atom": {"mean": 0.045, "standard_error": 0.002, "cells": 6}, "reuss_lower_bound_on_youngs_modulus_gpa": null, "neighbours": {"Ge": {"Ge": {"number": 0.15, "median_distance_angstrom": 2.517}, "Sb": {"number": 0.033, "median_distance_angstrom": 2.74}, "Te": {"number": 3.475, "median_distance_angstrom": 2.646}}, "Sb": {"Ge": {"number": 0.061, "median_distance_angstrom": 2.74}, "Te": {"number": 3.227, "median_distance_angstrom": 2.901}}, "Te": {"Ge": {"number": 1.007, "median_distance_angstrom": 2.646}, "Sb": {"number": 0.514, "median_distance_angstrom": 2.901}, "Te": {"number": 0.691, "median_distance_angstrom": 2.852}}}, "spectrum": {"note": "Near and below the gap it includes the defect states that so fast a quench leaves. There one cell's transition can dominate, and so coarse a mesh can exaggerate it. Points that those lowest transitions dominate are left out.", "photon_energy_ev": [0.1, 1.1, 1.6, 2.1, 2.6, 3.1, 3.6], "epsilon_2": [0.0, 8.19, 15.013, 17.944, 18.325, 16.454, 13.912]}, "each_cells_hse06_gap_between_levels_at_gamma_ev": [0.391, 0.968, 0.851, null, 0.946, 0.936], "hse06_shift_of_the_spectrum_ev": 0.29, "each_cells_refractive_index": [4.56, 4.315, 4.874, 4.739, 4.632, 4.721], "notes_on_the_results": {"why_null": "Values of youngs_modulus_gpa and reuss_lower_bound_on_youngs_modulus_gpa that aren't known to be sound are left out.", "remarks": ["Cell 1 gave no response to a field. As VASP had left it, its gap in r²SCAN is under 0.25 eV, which is too narrow for a finite field.", "Cell 3 gave no response to a field. The electrons didn't reach self-consistency.", "Cell 4 gave no response to a field. As VASP had left it, its gap in r²SCAN is under 0.25 eV, which is too narrow for a finite field.", "HSE06's highest filled and lowest empty levels at Γ may be a defect's.", "HSE06's shift is how much further apart it puts the six levels on each side of the gap, on average, than r²SCAN does.", "Tauc's line is fitted to the cells' mean r²SCAN spectrum of independent electrons, raised by HSE06's shift, where α is 100,000 to 400,000 cm⁻¹.", "The cells that have a spectrum have a mean density of 5.605 g/cm³.", "These cells' mean spectrum absorbs at the index's wavelength (α is about 30,000 cm⁻¹), so that figure is the real part."]}, "run_times": ["melt and quench on a learned NEP in LAMMPS, and an anneal on PET-MAD-S 1.6, 6 runs (98 to 102 atoms): 685 to 958 s each on 4 vCPUs (AMD EPYC, Intel Xeon).", "r²SCAN+rVV10 relaxation in our DFT code, 6 runs (98 to 102 atoms): 72 to 145 s each on 8 vCPUs (AMD EPYC).", "r²SCAN optical spectrum and HSE06 levels in our DFT code, 6 runs (98 to 102 atoms): 119 to 261 s each on 16 vCPUs (AMD EPYC, Intel Xeon)."]}